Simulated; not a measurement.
{"formula": "CsK3Sb2O5", "space_group": "Cm", "property": "electric field gradients and quadrupole couplings", "method": {"name": "r²SCAN", "program": "dft", "known_error": "In our tests on 74 crystals, 83 quadrupole couplings of various elements lay typically 10% from the measured ones, and within 25% four times in five, though small ones can be far off."}, "notes": ["The gradients are for atoms at rest. Vzz is the tensor's principal value of largest size. A coupling is the size of eQVzz/h, for the isotope's tabulated quadrupole moment Q (Stone, IAEA, INDC(NDS)-0833, 2021). A site's number counts its element's sites in the structure's order.", "Spin–orbit coupling is left out, which can move the gradients at and beside Sb. In our tests it moved some heavy elements' by next to nothing, and Bi's in Bi₂Se₃ by over half.", "The remaining notes are on the crystal's structure and ground state.", "The gap in r²SCAN is typically 20 to 30% too narrow, by our tests."], "caution": "Some of these results are doubtful; see the notes after them.", "values": {"sites": {"Cs": {"Vzz_1e21_V_per_m2": 13.4, "asymmetry": 0.25, "isotope": "133Cs", "quadrupole_coupling_size_MHz": 1.11, "highest_NQR_line_MHz": 0.236}, "K1": {"Vzz_1e21_V_per_m2": 5.79, "asymmetry": 0.06, "isotope": "39K", "quadrupole_coupling_size_MHz": 8.44, "highest_NQR_line_MHz": 4.22}, "K2": {"Vzz_1e21_V_per_m2": -0.83, "asymmetry": 0.05, "isotope": "39K", "quadrupole_coupling_size_MHz": 1.21, "highest_NQR_line_MHz": 0.603}, "K3": {"Vzz_1e21_V_per_m2": -0.65, "asymmetry": 0.5, "isotope": "39K", "quadrupole_coupling_size_MHz": 0.945, "highest_NQR_line_MHz": 0.492}, "Sb1": {"Vzz_1e21_V_per_m2": -33.2, "asymmetry": 0.75, "Vzz_axis": "at 54° to its shortest bond (to O)", "isotope": "121Sb", "quadrupole_coupling_size_MHz": 436, "highest_NQR_line_MHz": 120}, "Sb2": {"Vzz_1e21_V_per_m2": -33.8, "asymmetry": 0.8, "Vzz_axis": "at 55° to its shortest bond (to O)", "isotope": "121Sb", "quadrupole_coupling_size_MHz": 444, "highest_NQR_line_MHz": 121}, "O1": {"Vzz_1e21_V_per_m2": 9.77, "asymmetry": 0.29, "isotope": "17O", "quadrupole_coupling_size_MHz": 6.05, "highest_NQR_line_MHz": 1.78}, "O2": {"Vzz_1e21_V_per_m2": 7.51, "asymmetry": 0.2, "isotope": "17O", "quadrupole_coupling_size_MHz": 4.65, "highest_NQR_line_MHz": 1.38}, "O3": {"Vzz_1e21_V_per_m2": 7.95, "asymmetry": 0.28, "isotope": "17O", "quadrupole_coupling_size_MHz": 4.92, "highest_NQR_line_MHz": 1.45}}}, "structure": {"cell": {"a": 9.821, "b": 6.639, "c": 7.769, "beta": 98.98}, "sites": [["Cs", "2a", 0, 0, 0], ["K", "2a", 0.0004, 0, 0.5076], ["K", "2a", 0.334, 0, 0.3719], ["K", "2a", 0.6615, 0, 0.6469], ["Sb", "2a", 0.3601, 0, 0.835], ["Sb", "2a", 0.6609, 0, 0.2029], ["O", "2a", 0.5579, 0, 0.9568], ["O", "4b", 0.077, 0.2806, 0.3062], ["O", "4b", 0.3776, 0.2202, 0.6812]], "relaxed_in": "r²SCAN", "starting_structure": "a calculated one from the Open Quantum Materials Database"}, "ground_state": {"method": "r²SCAN", "program": "dft", "energy_above_hull_meV_per_atom": 22, "magnetic_order": "none"}, "notes_on_the_results": {"notes": ["By Löwdin's projections, Sb1's p orbital along the axis of Vzz holds 0.95 electrons, and the two across it 0.61 each on average; Sb2's p orbital along the axis of Vzz holds 0.96 electrons, and the two across it 0.60 each on average. These counts move charge from anions to cations, so they compare only between sites with like neighbours, and to about 0.03 electron. In our tests such counts followed large changes of a gradient, but not always those of about 10%.", "Where the asymmetry is near 1, Vzz's sign and axis say little."]}, "run_times": {"this_property": ["r²SCAN single point with electric field gradients (11 atoms, 180 k-points): 33 s on 4 vCPUs (Intel Xeon).", "r²SCAN single point (11 atoms, 180 k-points): 33 s on 4 vCPUs (AMD EPYC).", "Together these used 4.4 vCPU-minutes."]}}